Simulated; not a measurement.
{"formula": "LiAlTe2", "space_group": "I-42d", "property": "refractive index and optical absorption", "method": {"name": "r²SCAN+rVV10 by independent particles, moved to HSE06's gap, without excitons, local fields, phonons or spin–orbit coupling", "program": "dft", "known_error": "In our tests on 54 crystals with direct gaps over 1.2 eV, it missed the refractive index measured below the gap by 3% on average, while Abbe numbers were about a quarter too high, and absorption near the edge was often only half the measured."}, "notes": ["If p, d or f levels of Te form a band edge, spin–orbit coupling mixes them, which can brighten a weak or forbidden transition, though not one that parity forbids, and can shrink the spread between polarisations.", "The onsets share the error of HSE06's gap. In our tests on 150 semiconductors to which it gave 1 to 4 eV, HSE06 missed the measured gap by 0.3 eV on average, and was up to about 1 eV too narrow in ionic ones.", "The remaining notes are on the crystal's structure and ground state.", "The gap in r²SCAN+rVV10 is typically 20 to 30% too narrow, by our tests.", "With spin–orbit coupling a gap in r²SCAN+rVV10 is usually too narrow, so it needn't be nearer the real one than the gap without."], "caution": "Some of these results are doubtful; see the notes after them.", "values": {"refractive_index_at_long_wavelengths": 2.4, "electronic_permittivity": 5.76, "refractive_index_at_589_nm": 2.56, "refractive_index_at_589_nm_by_polarisation": {"across c": 2.55, "along c": 2.57}, "birefringence_at_long_wavelengths": 0.012, "birefringence_at_589_nm": 0.025, "abbe_number": 12, "onset_of_direct_absorption_at_1_per_μm_eV": 3.68, "onset_above_band_gap_eV": 0.6, "onset_of_direct_absorption_at_10_per_μm_eV": 3.83, "direct_absorption_at_589_nm_per_μm": 0, "efficiency_of_an_ideal_solar_cell_0.5_μm_thick_by_direct_absorption_percent": 0.6}, "structure": {"cell": {"a": 6.35, "c": 11.766}, "sites": [["Li", "4a", 0, 0, 0], ["Al", "4b", 0, 0, 0.5], ["Te", "8d", 0.2669, 0.25, 0.125]], "relaxed_in": "r²SCAN+rVV10", "starting_structure": "a measured one from the Crystallography Open Database"}, "ground_state": {"method": "r²SCAN+rVV10", "program": "dft", "energy_above_hull_meV_per_atom": 0, "magnetic_order": "none"}, "notes_on_the_results": {"notes": ["Every transition is moved up by 0.41 eV, which makes the least direct gap 3.08 eV, as in HSE06. That is also its band gap.", "The transition across r²SCAN+rVV10's least direct gap, at Γ, is forbidden or nearly so: its Kane energy 2|p|²/m is under 0.01 eV. The first transition at that point whose mean Kane energy is 1 eV or more lies 0.51 eV higher.", "Direct absorption that is under 1 per μm, but can still matter in a thick piece, begins at the least direct gap of 3.08 eV.", "Some polarisation reaches 1 per μm at 3.61 eV, and at 3.75 eV all of them do, a spread of 0.14 eV. By axis, it is first reached at 3.75 eV across c and 3.61 eV along c.", "Up to 10 eV, the mean ε₂, smoothed, has a peak of 13 at 5.3 eV.", "Sunlight (AM1.5G) offers 1.4 mA/cm² above the band gap of 3.08 eV, of which a film 500 nm thick on a mirror, with no reflection at its front, absorbs 0.2. With only the radiative loss of a perfect absorber with that gap, a film's efficiency would be 0.6%.", "Spin–orbit coupling, which is left out, narrows the least direct gap by 0.24 eV, and may move the onsets by as much."]}, "run_times": {"this_property": ["HSE06 single point with band energies (8 atoms, 75 k-points, bands at 5 k-points): 32 s on 16 vCPUs (AMD EPYC).", "r²SCAN+rVV10 single point with independent-particle optics, 2 runs (8 atoms, 75 k-points): 29 s (1 k-point for the optics, 19 empty bands) and 80 s (43 empty bands) on 4 vCPUs (AMD EPYC).", "Together these used 16 vCPU-minutes."]}}